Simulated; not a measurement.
{"formula": "CdSnGe2Cl8", "space_group": "P-1", "property": "relaxed structure and formation energy", "method": {"name": "r²SCAN+rVV10", "program": "dft"}, "notes": ["The values with spin–orbit coupling rest on a further run, with no atom moved. All the others leave it out.", "The hull is built from a list of measured and predicted phases of these elements, in the same method. Most of those were relaxed by a learned potential and then loosely by DFT, which in a few left the potential's cell as it was.", "A label such as Cl1 counts that element's sites, in the structure's order.", "Through its 6 Cl, Cd shares edges with 2 Sn, and corners with 6 Ge. Through its 6 Cl, Sn shares edges with 2 Cd, and corners with 6 Ge. Through its 4 Cl, Ge shares corners with 3 Cd and 3 Sn.", "The formation energy is relative to hcp Cd, grey Sn, diamond Ge and Cl₂ molecules.", "Our list of phases has no other structure of this formula, so none was compared.", "The gap of a halide in r²SCAN+rVV10 is typically 25 to 35% too narrow, by our tests."], "values": {"formation_energy_eV_per_atom": -1.086, "energy_above_hull_meV_per_atom": 57, "cohesive_energy_eV_per_atom": 3.04, "band_gap_eV": 2.78, "gap_is_direct": false, "least_direct_gap_eV": 3.01, "density_g_per_cm3": 3.36, "volume_Å3_per_atom": 27.15, "magnetic_order": "none", "formation_energy_with_spin_orbit_eV_per_atom": -1.082, "band_gap_with_spin_orbit_eV": 2.76, "least_direct_gap_with_spin_orbit_eV": 2.99, "dimensions_of_bonding": 3, "is_polar": false, "nearest_neighbours_Å": {"Ge–Cl": 2.36, "Cd–Cl": 2.56, "Sn–Cl": 2.82}, "neighbours": {"Cd": "6 Cl (2 at 2.56, 2 at 2.68 and 2 at 2.69 Å) [CdCl₆ octahedron, angles 84 to 96°]", "Sn": "6 Cl (2 at 2.82, 2 at 2.84 and 2 at 2.86 Å) [SnCl₆ octahedron, angles 77 to 103°]", "Ge": "4 Cl at 2.36 to 2.86 Å [GeCl₄, with angles of 86 to 177°; 2 more Cl at 3.17 to 3.19 Å]", "Cl1 and Cl3": "1 Cd at 2.56 to 2.68 Å, 1 Sn at 2.82 to 2.86 Å and 1 Ge at 2.58 to 2.86 Å", "Cl2": "1 Ge at 2.36 Å and 1 Cd at 2.69 Å (Ge–Cl–Cd 135°)", "Cl4": "1 Ge at 2.38 Å and 1 Sn at 2.84 Å (Ge–Cl–Sn 132°)"}, "lowest_mixture_of_other_formulas": [{"formula": "GeCl4", "space_group": "P2_1/c", "share_of_atoms": 0.417, "formation_energy_eV_per_atom": -1.155, "structure_is_from": "the Materials Project"}, {"formula": "CdCl2", "space_group": "R-3m", "share_of_atoms": 0.25, "formation_energy_eV_per_atom": -1.429, "structure_is_from": "the Materials Project"}, {"formula": "SnCl2", "space_group": "Pnma", "share_of_atoms": 0.25, "formation_energy_eV_per_atom": -1.218, "structure_is_from": "the Materials Project"}, {"formula": "Ge", "share_of_atoms": 0.083}], "energy_above_that_mixture_meV_per_atom": 57}, "structure": {"cell": {"a": 5.949, "b": 6.623, "c": 8.272, "alpha": 89.14, "beta": 90.09, "gamma": 88.39}, "sites": [["Cd", "1a", 0, 0, 0], ["Sn", "1b", 0, 0, 0.5], ["Ge", "2i", 0.4833, 0.4566, 0.7594], ["Cl", "2i", 0.2121, 0.8186, 0.7721], ["Cl", "2i", 0.2444, 0.3327, 0.9633], ["Cl", "2i", 0.2815, 0.8765, 0.2371], ["Cl", "2i", 0.2597, 0.3486, 0.5403]], "relaxed_in": "r²SCAN+rVV10", "before_relaxation": {"source": "a calculated one from the Alexandria database", "space_group": "P-1", "cell": {"a": 6.243, "b": 6.763, "c": 8.347, "alpha": 89.83, "beta": 89.61, "gamma": 87.82}, "sites": [["Cd", "1a", 0, 0, 0], ["Sn", "1b", 0, 0, 0.5], ["Ge", "2i", 0.4707, 0.4526, 0.7595], ["Cl", "2i", 0.2003, 0.8175, 0.7706], ["Cl", "2i", 0.2567, 0.3249, 0.9696], ["Cl", "2i", 0.2644, 0.8565, 0.2375], ["Cl", "2i", 0.2706, 0.3325, 0.5371]]}}, "notes_on_the_results": {"notes": ["DFT reaches this structure both by itself and after a learned potential has taken the relaxation's first steps. No distortion of lower symmetry was looked for, except any that an order of spins or orbitals brings, so the crystal may be unstable against one.", "No moments survive from a start with parallel spins.", "The band gap is indirect, from the zone-boundary point k = (0, 0, 0.5) to a point near k = (0.28, −0.23, 0.4). The least direct gap lies at a point near k = (0.24, −0.17, 0.41). Here k is in the reciprocal axes of the conventional cell."], "on_the_method": {"known_error": "On compounds with a large volume per atom in our tests, it missed measured formation enthalpies by 0.06 eV per atom and volumes by 1.7% on average. Its competing phases and elements may have used any of our builds. Put on one zero, their energies agreed within 0.13 meV per atom in nine of ten, but about one magnetic run in fifty ended in another state."}}, "run_times": {"relaxation_and_ground_state": ["The learned potential PET-MAD, first guess at the structure, which DFT may not use (12 atoms): 23 s on 4 vCPUs (AMD EPYC).", "r²SCAN+rVV10 single point, 2 runs (12 atoms, spin-polarised): 4 s (32 k-points) and 4 s (36 k-points) on 16 vCPUs (AMD EPYC).", "r²SCAN+rVV10 single point (12 atoms, 24 k-points): 15 s on 4 vCPUs (Intel Xeon).", "r²SCAN+rVV10 relaxation, 3 runs (12 atoms): from 10 s (120 k-points, 2 steps) to 34 s (32 k-points, 10 steps) on 16 vCPUs (Intel Xeon), summing to 58 s.", "r²SCAN+rVV10 single point with band energies, 3 runs (12 atoms, 32 k-points): from 3 s (bands at 23 k-points) to 6 s (bands at 112 k-points) on 16 vCPUs (AMD EPYC), summing to 13 s.", "r²SCAN+rVV10+SOC single point with band energies (12 atoms, 24 k-points, bands at 16 k-points): 9 s on 16 vCPUs (AMD EPYC).", "Together these used 26 vCPU-minutes."]}}